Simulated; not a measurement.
{"material": "amorphous La₀.₈Si₀.₂O₁.₆ on 4H-SiC", "family": "amorphous insulators on GaN and silicon carbide", "design": {"channel": "4H-SiC", "host": "La", "guest": "Si", "share": 0.2, "nitrogen": 0}, "what": "one cell of amorphous La₀.₈Si₀.₂O₁.₆", "formula": "La28O56Si7", "method": "Quenched from the melt with the learned potential PET-MAD, which also gave the vibrations, and relaxed with its cell in r²SCAN (our DFT code). The gap with vibrations is from one snapshot, so its difference from the gap at rest is noisy. A gap is at Γ. It passes over one filled level for every 20 anions, and up to as many empty ones that are spread over fewer than ten atoms. The optical permittivity is from r²SCAN in VASP.", "check_against_measurements": {"summary": "Barriers for holes were compared with 18 photoemission values from three groups, mostly of simple oxides on GaN. A change of insulator within one group's values was 0.63 eV off, against 1.03 eV for predicting no change, but among the metal oxides alone it was hardly better than predicting no change. Barriers for electrons failed the same check (1.6 eV off, no better than no change), and oxynitrides, the interface's own dipole and the other properties are unchecked.", "properties": {"barrier for holes": {"bar": "missed, with an error in a change of 0.63 eV, where 0.5 was allowed and predicting no change gives 1.03", "least_change_taken_as_resolved": "0.65 eV"}}, "failed": {"barrier for electrons": "an error in a change of 1.63 eV, against a bar of 0.50 and 1.60 for predicting no change"}}, "known_limit": "Against 12 measured cases on GaN and SiC, ten of this method's conduction edges were within about 0.8 eV, as often high as low. MgO's was about 3 eV too low, and that of an oxide of Al and Ti 1.5 eV too high. So a change in the barrier for electrons between insulators was no better than predicting none.", "caveats": ["By our own rule, a cell is partly crystallised if its cations' strongest Bragg peak is over half a perfect crystal's. Glassy ones have 0.15 to 0.4 of it, and some lie between.", "The hybrid's gaps of these glasses can miss those of real films by about 2 eV either way. Silica's is 9.9 eV against a measured 8.9 (Afanas'ev and Stesmans, 2000), and MgO's barriers on GaN are 2.3 eV for holes and 0.1 for electrons, against a measured 1.2 and 2.8 (Supardan and colleagues, 2019)."], "quench_ps": 14.4, "partly_crystallised": true, "density_g_cm3": 5.534, "optical_permittivity_zz": 3.785, "gap_ev": {"r2scan": 4.076, "hse06": 5.096, "dielectric_dependent_pbe0": 5.961, "dielectric_dependent_pbe0_with_vibrations": 5.839}, "cations": {"La": {"anions_around": 6.643, "median_bond_angstrom": 2.465}, "Si": {"anions_around": 4.0, "median_bond_angstrom": 1.641}}, "largest_force_left_ev_angstrom": 0.053, "structure_from_learned_potential": {"lattice_angstrom": [[11.416, 0.0, 0.0], [0.0, 11.416, 0.0], [0.0, 0.0, 11.416]], "sites_fractional": [["La", 0.8066, 0.5647, 0.0608], ["La", 0.4608, 0.1503, 0.9735], ["O", 0.7856, 0.361, 0.9603], ["O", 0.15, 0.9346, 0.5574], ["La", 0.4324, 0.545, 0.0599], ["O", 0.6646, 0.1089, 0.669], ["Si", 0.5334, 0.1244, 0.7204], ["O", 0.1877, 0.7458, 0.433], ["La", 0.1176, 0.1877, 0.0154], ["Si", 0.2234, 0.8118, 0.5561], ["O", 0.274, 0.1613, 0.882], ["O", 0.5933, 0.6623, 0.1215], ["La", 0.497, 0.4757, 0.4901], ["Si", 0.3516, 0.1725, 0.5341], ["O", 0.8877, 0.941, 0.999], ["O", 0.4244, 0.7384, 0.9462], ["O", 0.6007, 0.615, 0.6889], ["La", 0.2904, 0.3571, 0.7802], ["O", 0.2392, 0.1987, 0.6195], ["O", 0.5007, 0.2533, 0.7733], ["Si", 0.0095, 0.8898, 0.9489], ["O", 0.8437, 0.3402, 0.4347], ["O", 0.281, 0.3908, 0.0995], ["O", 0.9639, 0.6404, 0.4429], ["O", 0.4902, 0.2019, 0.1829], ["O", 0.2617, 0.6616, 0.1419], ["O", 0.9204, 0.1156, 0.3423], ["O", 0.4436, 0.9658, 0.0601], ["O", 0.7621, 0.3805, 0.6891], ["O", 0.8466, 0.7296, 0.1793], ["La", 0.8446, 0.9823, 0.2015], ["La", 0.9267, 0.8401, 0.5345], ["Si", 0.7776, 0.2446, 0.0439], ["La", 0.682, 0.7282, 0.3046], ["O", 0.2105, 0.6005, 0.8658], ["La", 0.0259, 0.6635, 0.7896], ["O", 0.4328, 0.4883, 0.86], ["O", 0.1223, 0.3545, 0.8988], ["O", 0.6206, 0.0577, 0.419], ["Si", 0.704, 0.6952, 0.7516], ["O", 0.1504, 0.1825, 0.2176], ["La", 0.5953, 0.8331, 0.9942], ["La", 0.9383, 0.3596, 0.8017], ["O", 0.4162, 0.2912, 0.493], ["O", 0.0201, 0.4878, 0.6629], ["O", 0.5213, 0.027, 0.8222], ["O", 0.1206, 0.9804, 0.963], ["O", 0.7118, 0.2876, 0.1698], ["La", 0.966, 0.3131, 0.281], ["La", 0.1383, 0.0234, 0.3461], ["O", 0.9851, 0.8823, 0.3269], ["O", 0.6591, 0.9167, 0.1796], ["O", 0.5122, 0.8282, 0.372], ["O", 0.055, 0.7667, 0.0035], ["O", 0.706, 0.1423, 0.9767], ["O", 0.2727, 0.9048, 0.2392], ["O", 0.6607, 0.5695, 0.4272], ["La", 0.3027, 0.322, 0.2882], ["O", 0.3401, 0.5314, 0.3835], ["O", 0.9807, 0.1528, 0.827], ["La", 0.2728, 0.8449, 0.0407], ["La", 0.1318, 0.5173, 0.033], ["Si", 0.5697, 0.3203, 0.1678], ["La", 0.7829, 0.157, 0.4943], ["O", 0.3302, 0.5012, 0.632], ["O", 0.322, 0.1043, 0.4126], ["O", 0.7476, 0.8446, 0.4692], ["O", 0.5185, 0.4158, 0.2565], ["O", 0.8303, 0.6834, 0.6834], ["La", 0.3709, 0.6625, 0.7564], ["O", 0.7095, 0.6434, 0.8868], ["La", 0.8092, 0.0269, 0.8063], ["O", 0.4423, 0.09, 0.6134], ["La", 0.1577, 0.5293, 0.5113], ["O", 0.3635, 0.8171, 0.5757], ["O", 0.9025, 0.0311, 0.6212], ["O", 0.1314, 0.3844, 0.3769], ["O", 0.9069, 0.2052, 0.0892], ["La", 0.6231, 0.424, 0.825], ["La", 0.351, 0.7221, 0.3187], ["La", 0.5737, 0.9068, 0.5529], ["La", 0.0253, 0.6963, 0.2599], ["O", 0.9707, 0.506, 0.1728], ["La", 0.4892, 0.0103, 0.2693], ["O", 0.9501, 0.534, 0.9206], ["O", 0.9904, 0.8817, 0.8056], ["O", 0.5489, 0.3628, 0.0319], ["O", 0.6721, 0.835, 0.7606], ["La", 0.8239, 0.513, 0.5372], ["O", 0.1726, 0.724, 0.6554], ["La", 0.1264, 0.0563, 0.7335]]}, "structure_after_r2scan": {"lattice_angstrom": [[11.269, -0.233, -0.1], [-0.233, 11.299, -0.058], [-0.1, -0.058, 11.747]], "sites_fractional": [["La", 0.8243, 0.5877, 0.0465], ["La", 0.4592, 0.1403, 0.9662], ["O", 0.7875, 0.3628, 0.9578], ["O", 0.1632, 0.9385, 0.5491], ["La", 0.4402, 0.5458, 0.0578], ["O", 0.6692, 0.1099, 0.6685], ["Si", 0.5356, 0.1221, 0.7164], ["O", 0.1881, 0.7393, 0.4381], ["La", 0.1107, 0.1823, 0.0151], ["Si", 0.2284, 0.8129, 0.5555], ["O", 0.2565, 0.1246, 0.8885], ["O", 0.6168, 0.659, 0.1069], ["La", 0.4926, 0.4948, 0.519], ["Si", 0.3575, 0.1769, 0.5335], ["O", 0.8417, 0.9046, 0.9844], ["O", 0.4335, 0.7396, 0.9511], ["O", 0.5927, 0.6196, 0.6869], ["La", 0.2964, 0.3461, 0.7733], ["O", 0.2437, 0.1975, 0.6171], ["O", 0.501, 0.2504, 0.7709], ["Si", 0.9828, 0.8757, 0.9768], ["O", 0.8485, 0.3309, 0.4385], ["O", 0.2786, 0.398, 0.1043], ["O", 0.9594, 0.6322, 0.44], ["O", 0.483, 0.2029, 0.1758], ["O", 0.267, 0.6644, 0.1399], ["O", 0.9225, 0.1112, 0.3388], ["O", 0.4472, 0.9624, 0.058], ["O", 0.7574, 0.3885, 0.6956], ["O", 0.8514, 0.7324, 0.1957], ["La", 0.8599, 0.9722, 0.1987], ["La", 0.9338, 0.8356, 0.5216], ["Si", 0.7741, 0.2456, 0.039], ["La", 0.6803, 0.7201, 0.3024], ["O", 0.2064, 0.6567, 0.8859], ["La", 0.0215, 0.6747, 0.7891], ["O", 0.4245, 0.4914, 0.8611], ["O", 0.1357, 0.3544, 0.8899], ["O", 0.6166, 0.0612, 0.4213], ["Si", 0.7051, 0.7007, 0.7431], ["O", 0.1478, 0.1918, 0.2142], ["La", 0.6093, 0.8393, 0.9975], ["La", 0.9389, 0.3578, 0.7988], ["O", 0.4258, 0.3019, 0.5084], ["O", 0.0147, 0.4905, 0.6618], ["O", 0.5195, 0.0235, 0.814], ["O", 0.0605, 0.9652, 0.063], ["O", 0.7082, 0.2912, 0.1592], ["La", 0.9633, 0.3128, 0.2778], ["La", 0.1488, 0.026, 0.3316], ["O", 0.997, 0.878, 0.3314], ["O", 0.6648, 0.9171, 0.1836], ["O", 0.5139, 0.8248, 0.367], ["O", 0.01, 0.7403, 0.0111], ["O", 0.6994, 0.1402, 0.971], ["O", 0.283, 0.9039, 0.2369], ["O", 0.6574, 0.5718, 0.4363], ["La", 0.3067, 0.3338, 0.2871], ["O", 0.3438, 0.5324, 0.3958], ["O", 0.9785, 0.1503, 0.8342], ["La", 0.2712, 0.8394, 0.0375], ["La", 0.1362, 0.5193, 0.0244], ["Si", 0.5654, 0.3225, 0.1531], ["La", 0.792, 0.1431, 0.4912], ["O", 0.3151, 0.5055, 0.6469], ["O", 0.326, 0.119, 0.4088], ["O", 0.753, 0.8548, 0.4572], ["O", 0.5184, 0.4285, 0.2294], ["O", 0.8295, 0.6915, 0.6721], ["La", 0.3685, 0.6716, 0.7671], ["O", 0.721, 0.6469, 0.8721], ["La", 0.8053, 0.0241, 0.8068], ["O", 0.4445, 0.0884, 0.6076], ["La", 0.1528, 0.5272, 0.5161], ["O", 0.3711, 0.8099, 0.5749], ["O", 0.9176, 0.0204, 0.6301], ["O", 0.1285, 0.3929, 0.3715], ["O", 0.9022, 0.2031, 0.0874], ["La", 0.6248, 0.428, 0.8298], ["La", 0.3466, 0.7208, 0.3201], ["La", 0.5756, 0.9048, 0.5466], ["La", 0.0305, 0.6875, 0.2655], ["O", 0.9763, 0.5058, 0.1617], ["La", 0.4965, 0.0124, 0.2644], ["O", 0.9599, 0.5278, 0.9064], ["O", 0.0209, 0.8938, 0.843], ["O", 0.5429, 0.3542, 0.0181], ["O", 0.6751, 0.8405, 0.7506], ["La", 0.8222, 0.5057, 0.5387], ["O", 0.1682, 0.7339, 0.656], ["La", 0.1166, 0.0529, 0.7225]]}, "run_times": ["r²SCAN and HSE06 on the channel's crystal in our DFT code (8 atoms): 8 s on 16 vCPUs (Intel Xeon).", "melt, quench and vibrations of the glass with PET-MAD, 6 runs (91 atoms): 763 to 1,144 s each on 4 vCPUs (Intel Xeon).", "r²SCAN relaxation of the glass in our DFT code, 6 runs (91 atoms): 180 to 575 s each on 16 vCPUs (AMD EPYC, Intel Xeon).", "levels of the glass in our DFT code, once with HSE06 and twice with dielectric-dependent PBE0, 6 runs (91 atoms): 192 to 446 s each on 16 vCPUs (AMD EPYC, Intel Xeon).", "melt and quench of the insulator on the channel with PET-MAD, 10 runs (271 atoms): 751 to 9,684 s each on 16 vCPUs (AMD EPYC, Intel Xeon).", "r²SCAN relaxation of the stack in our DFT code, 10 runs (367 atoms): 260 to 487 s each on 16 vCPUs (AMD EPYC)."]}